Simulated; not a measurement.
{"formula": "Sc6CoSb2", "space_group": "P-62m", "property": "magnetic ground state among collinear orders", "method": {"name": "r²SCAN", "program": "dft", "known_error": "On metals of V to Ni other than oxides and halides in our tests, it told rightly whether a magnet has a net moment or is an antiferromagnet in 82 of 96, made strong magnets' net moments 14% too large on average, and gave moments to 13 of 22 that have no magnetic order. Its competing phases and elements may have used one too. Put on one zero, their energies agreed within 0.13 meV per atom in nine of ten, but about one magnetic run in fifty ended in another state."}, "notes": ["The moments are spins alone, and a site's is that within a sphere whose radius is about 0.4 of its atom's shortest bond.", "A label such as Sc1 counts that element's sites, in the structure's order.", "The values with spin–orbit coupling rest on a further run, with no atom moved and the spins started along c. All the others leave it out.", "The polarisation is averaged over about 0.1 eV.", "Moments that are too large can reverse the polarisation's sign, as they do in iron.", "r²SCAN puts the magnetic metals Cr, Fe and Co too low in energy beside many of their compounds, so one that has been made can seem unstable, most of all where that element is among its competing phases.", "In our tests r²SCAN made most magnetic metals' net moments too large, a few by over half. A weak moment can be several times too large, and even a large one may not be real."], "caution": "Some of these results are doubtful; see the notes after them.", "values": {"magnetic_order": "ferromagnetic", "kind_of_order_is_decided_in_this_method": true, "net_moment_μB_per_formula_unit": 3.32, "magnetisation_T": 0.2, "site_moments_μB": {"Sc1": 0.29, "Sc2": 0.12, "Co": 1.08}, "spin_polarisation_at_fermi_level_percent": 39, "with_spin_orbit": {"sizes_of_spin_moments_μB": {"Sc": {"from": 0.12, "to": 0.29}, "Co": 1.08}, "net_spin_moment_μB_per_formula_unit": 3.32}, "without_it_on_the_same_k_points": {"sizes_of_spin_moments_μB": {"Sc": {"from": 0.12, "to": 0.29}, "Co": 1.09}, "net_spin_moment_μB_per_formula_unit": 3.32}, "list_of_orders": [{"order": "parallel spins", "energy_meV_per_magnetic_atom": 0}, {"order": "spins opposed in none of the Co–Co pairs at 3.88 Å and 1/3 at 7.66 Å", "energy_meV_per_magnetic_atom": 39}, {"order": "spins opposed in none of the Co–Co pairs at 3.88 Å and 2/3 at 7.66 Å", "energy_meV_per_magnetic_atom": 66}, {"order": "spins opposed in all of the Co–Co pairs at 3.88 Å and none at 7.66 Å", "energy_meV_per_magnetic_atom": 168}]}, "structure": {"cell": {"a": 7.665, "c": 3.878}, "sites": [["Sc", "3f", 0.3935, 0, 0], ["Sc", "3g", 0.765, 0, 0.5], ["Co", "1a", 0, 0, 0], ["Sb", "2d", "1/3", "2/3", 0.5]], "relaxed_in": "r²SCAN", "starting_structure": "a calculated one, made by putting other elements into a structure from the Materials Project or the Crystallography Open Database and relaxing it with the learned potential PET-OMat"}, "ground_state": {"method": "r²SCAN", "program": "dft", "energy_above_hull_meV_per_atom": 11}, "notes_on_the_results": {"notes": ["By their coarse meshes of k-points, the list's energies can be several meV off.", "This is the lowest state found from six collinear starts. The list's distances and energies, per Co, are from rougher runs with fewer k-points, on the structure relaxed from parallel spins. With the two compared states relaxed and with the full k-points, the best other state of short period (spins opposed in none of the pairs at 3.88 Å and 2/3 at 7.66 Å) lies 64 meV per Co higher. An order that turns over less often, as with two layers up and two down, or unevenly, as with one spin in four, lies closer to parallel spins, at +39 meV per Co in the rougher runs, but isn't counted as the best other state. The list leaves out further states, from +174 up."]}}